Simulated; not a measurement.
{"formula": "NiGaBO4", "space_group": "Cmcm", "property": "refractive index and optical absorption", "method": {"name": "r²SCAN+U by independent particles, moved to HSE06's gap, without excitons, local fields, phonons or spin–orbit coupling", "program": "dft", "known_error": "We have no test on magnets, and in our tests on 54 other crystals with direct gaps over 1.2 eV, it missed the refractive index measured below the gap by 3% on average."}, "notes": ["In a magnet one shift for all transitions is crude, and those within an ion's own shell, which colour many such crystals, are missing.", "The onsets share the error of HSE06's gap. In our tests on 44 magnetic insulators of 3d metals, HSE06 missed the measured gap, mostly an edge of absorption, by 0.7 eV on average, and was usually too wide.", "The remaining notes are on the crystal's structure and ground state.", "In our tests on oxides of divalent Mn or Ni, the gap in r²SCAN with a U was mostly too narrow, by up to 1.8 eV.", "r²SCAN+U can choose the wrong magnetic order, or give one to a crystal that really has none."], "caution": "Some of these results are doubtful; see the notes after them.", "structure": {"cell": {"a": 5.4, "b": 8.215, "c": 5.637}, "sites": [["Ni", "4a", 0, 0, 0], ["Ga", "4c", 0, 0.3483, 0.25], ["B", "4c", 0, 0.6498, 0.25], ["O", "8f", 0, 0.2486, 0.5403], ["O", "8g", 0.219, 0.529, 0.25]], "relaxed_in": "r²SCAN+U (U = 2.4 eV on Ni)", "starting_structure": "a calculated one from the Alexandria database"}, "values": {"refractive_index_at_long_wavelengths": 1.87, "electronic_permittivity": 3.5, "refractive_index_at_589_nm": 1.9, "refractive_index_at_589_nm_by_polarisation": {"along a": 1.88, "along b": 1.9, "along c": 1.91}, "birefringence_at_long_wavelengths": 0.038, "birefringence_at_589_nm": 0.035, "abbe_number": 49, "onset_of_direct_absorption_at_1_per_μm_eV": 5.31, "onset_above_band_gap_eV": 0.72, "onset_of_direct_absorption_at_10_per_μm_eV": 5.62, "direct_absorption_at_589_nm_per_μm": 0, "efficiency_of_an_ideal_solar_cell_0.5_μm_thick_by_direct_absorption_percent": 0.0}, "ground_state": {"method": "r²SCAN+U", "program": "dft", "energy_above_hull_meV_per_atom": 93, "magnetic_order": "antiferromagnetic"}, "notes_on_the_results": {"notes": ["Every transition is moved up by 1.18 eV, which makes the least direct gap 4.79 eV, as in HSE06. The band gap in HSE06 is 4.59 eV, and without phonons nothing is absorbed between the two.", "The transition across r²SCAN+U's least direct gap is forbidden or nearly so: its Kane energy 2|p|²/m is under 0.01 eV. The first transition at that point whose mean Kane energy is 1 eV or more lies 0.53 eV higher.", "Direct absorption that is under 1 per μm, but can still matter in a thick piece, begins at the least direct gap of 4.79 eV.", "Some polarisation reaches 1 per μm at 5.28 eV, and at 5.44 eV all of them do, a spread of 0.16 eV. By axis, it is first reached at 5.28 eV along a, 5.44 eV along b and 5.34 eV along c.", "Up to 12 eV, the mean ε₂, smoothed by 0.1 eV, has peaks of 1.8 at 6.1 eV, 2.0 at 7.1 eV, 2.2 at 8.0 eV and 3.3 at 10.8 eV.", "The order of its spins splits polarisations that the given structure makes alike, so the spread of the onsets is unsure, and the birefringence may owe something to that order."]}, "run_times": {"this_property": ["HSE06 single point with band energies (28 atoms, 24 k-points, bands at 4 k-points, spin-polarised): 59 s on 16 vCPUs (AMD EPYC).", "r²SCAN+U single point with independent-particle optics (28 atoms, 192 k-points, 200 bands, k·p interpolation between the k-points, spin-polarised): 2.1 min on 16 vCPUs (AMD EPYC).", "r²SCAN+U single point with independent-particle optics (28 atoms, 192 k-points, 1 k-point for the optics, 62 empty bands, spin-polarised): 49 s on 16 vCPUs (AMD EPYC).", "Together these used 63 vCPU-minutes."]}}